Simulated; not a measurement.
{"formula": "Cu2WS4", "space_group": "P-42m", "property": "dielectric response", "method": {"name": "r²SCAN perturbation theory for the field, and r²SCAN+rVV10 finite displacements for the vibrations, at 0 K", "program": "dft"}, "notes": ["In our tests on crystals that have gaps under 1.5 eV and no Pb or Bi, the electronic permittivity was up to 40% off.", "Our six compounds of Cu had electronic permittivities 15 to 38% too high.", "The indices and the reflectance, at normal incidence, hold well below the gap and above the vibrations, and the polarisability is by Clausius and Mossotti's relation. A single permittivity is a mean over directions, and the single index and the reflectance follow from the mean electronic permittivity. The principal indices are listed lowest first, and the birefringence is their spread.", "Tensors have x along a and y in the plane of a and b, and a Born tensor is that of the atom at its site's listed position, with a row for each direction of the field.", "The listed frequencies are harmonic, at Γ and transverse, with each degenerate set given once. Stability away from Γ wasn't calculated.", "The static permittivity is for a cell that keeps its shape, so it leaves out any part from a piezoelectric strain.", "The values leave out spin–orbit coupling.", "The remaining notes are on the crystal's structure and ground state.", "r²SCAN+rVV10 puts Cu's and Ag's filled d levels too high, so such a compound's gap is typically 0.6 to 1.1 eV too narrow, and can close."], "caution": "The crystal's structure or ground state is in some doubt; see the notes after the results.", "values": {"static_permittivity": 6.13, "electronic_permittivity": 5.81, "ionic_permittivity": 0.32, "refractive_index": 2.41, "principal_refractive_indices": [2.085, 2.556, 2.556], "birefringence": 0.471, "reflectance_below_the_gap": 0.171, "electronic_polarisability_Å3_per_formula_unit": 22.1, "static_permittivity_tensor": [[6.91, 0, 0], [0, 6.91, 0], [0, 0, 4.57]], "electronic_permittivity_tensor": [[6.54, 0, 0], [0, 6.54, 0], [0, 0, 4.35]], "born_charges_e": [{"site": "Cu", "mean": 0.06, "tensor": [[-0.43, 0, 0], [0, 0.39, 0], [0, 0, 0.24]]}, {"site": "W", "mean": 2.17, "tensor": [[2.67, 0, 0], [0, 2.67, 0], [0, 0, 1.18]]}, {"site": "S", "mean": -0.58, "tensor": [[-0.66, -0.51, -0.82], [-0.51, -0.66, -0.82], [-0.45, -0.45, -0.42]]}], "infrared_active_frequencies_cm-1": [101, 107, 199, 203, 214, 275, 445, 445], "permittivity_that_each_adds": [0.01, 0.03, 0.0, 0.01, 0.0, 0.0, 0.23, 0.04], "other_optical_frequencies_cm-1": [94, 235, 256, 303, 460], "highest_polar_longitudinal_frequency_cm-1": 456}, "structure": {"cell": {"a": 5.384, "c": 5.188}, "sites": [["Cu", "2e", 0.5, 0, 0], ["W", "1a", 0, 0, 0], ["S", "4n", 0.2394, 0.2394, 0.2487]], "relaxed_in": "r²SCAN+rVV10", "starting_structure": "a calculated one from the Materials Project"}, "ground_state": {"method": "r²SCAN+rVV10", "program": "dft", "energy_above_hull_meV_per_atom": 46, "magnetic_order": "none"}, "notes_on_the_results": {"notes": ["Of the 0.32 that the ions add to the mean permittivity, 0.23 comes from the vibration at 445 cm⁻¹ (kinetic energy 80% S and 18% W) and 0.04 from that at 445 cm⁻¹ (80% S and 18% W). The polar vibrations' mean frequency, weighted by what each adds and taken over inverse squares, is 283 cm⁻¹. That leaves out those under 107 cm⁻¹, which together add only 0.01.", "The lowest optical vibration's kinetic energy is 82% Cu and 18% S, and the highest one's 100% S.", "The remaining notes are on the crystal's structure and ground state.", "Another structure of this formula, a measured one (COD 7117863) in space group I-42m, lies 7 meV per atom below the crystal."], "on_the_method": {"known_error": "In our tests against measurements, in r²SCAN, electronic permittivities over 5, in transition metals' compounds, were typically 16% too high (12 crystals), and static ones under 20 in those compounds were 13% off (10, mostly measured at room temperature)."}}, "run_times": {"this_property": ["r²SCAN+rVV10 finite-difference Γ-point phonons with their ground state (7 atoms, 96 k-points): 31 s on 16 vCPUs (AMD EPYC).", "r²SCAN DFPT permittivity and Born charges with their ground state (7 atoms, 96 k-points, further k-points of its own for the field's response): 28 s on 4 vCPUs (AMD EPYC).", "Together these used 10 vCPU-minutes."]}}